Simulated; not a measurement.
{"formula": "Na2Ba2UO2S4", "space_group": "P-1", "property": "point defect", "of": {"defect": "La on Ba's site"}, "method": {"name": "HSE06 supercell at one k-point, with the atoms held where r²SCAN left them after a search in PBEsol, and corrected for its size", "program": "VASP 6.6.1, with our DFT code for the band gap and the permittivities, and pydefect 0.10.1 for the correction"}, "notes": ["Charges from +1 to −1 were calculated, in a supercell of 55 atoms whose images lie 10.6 Å apart. There, at one mean-value k-point, away from Γ, VASP relaxed ten defect structures with PBEsol, and then, with r²SCAN, the best at each charge that the defect held. A relaxation stops, often at its first step in the second functional, once it is predicted to gain under 4 meV more in the first or 8 meV in the second, and that gain is counted. One that runs out of steps may have up to 50 meV left. The size correction (after Kumagai and Oba) uses a static permittivity of 10.6 to 15.3 by axis.", "Only the nearest neighbours are listed, so longer bonds may be left out.", "The remaining notes are on the crystal's structure and ground state.", "The gap in r²SCAN is typically 20 to 30% too narrow, by our tests."], "caution": "Some of these results are doubtful; see the notes after them.", "values": {"host_band_gap_eV": 2.56, "stable_charges": [1, 0], "further_charges_may_be_stable": true, "transition_levels": [{"charges": "+1/0", "above_valence_band_eV": 1.29, "below_conduction_band_eV": 1.27}]}, "structure": {"cell": {"a": 6.394, "b": 6.744, "c": 6.793, "alpha": 81.21, "beta": 67.13, "gamma": 72.77}, "sites": [["Na", "2i", 0.1291, 0.4063, 0.2104], ["Ba", "2i", 0.4187, 0.8095, 0.3247], ["U", "1a", 0, 0, 0], ["O", "2i", 0.2353, 0.0845, 0.0445], ["S", "2i", 0.1016, 0.1988, 0.6177], ["S", "2i", 0.319, 0.6576, 0.8196]], "relaxed_in": "r²SCAN", "starting_structure": "a measured one from the Crystallography Open Database"}, "ground_state": {"method": "r²SCAN", "program": "our DFT code", "energy_above_hull_meV_per_atom": 0, "magnetic_order": "none"}, "notes_on_the_results": {"notes": ["VASP then ran HSE06 on two of the defect's structures and on the perfect cell, with the atoms held. Those are the states that were stable in r²SCAN or might become so, with any other spin that lay lowest in PBEsol but that neither of the two could hold, and the hybrid hasn't tested any other charge. The valence-band top is the perfect cell's highest level, moved by r²SCAN's step from its k-point to the true top, and the gap of 2.6 eV is HSE06's by our DFT code. These values leave out spin–orbit coupling, which narrows the ground state's gap by 0.07 eV.", "As the Fermi level rises through the gap, the defect's charge goes from +1 to 0. (+1/0) lies 1.29 eV above the valence-band top and 1.27 eV below the conduction-band bottom. No negative state was found to be stable in the gap (but no starting structure put a second electron into the first one's distortion).", "Counting from the valence-band top, the study from r²SCAN's energies, in the same gap, has (+1/0) at 1.77 eV. That study's energy at a charge of 0 isn't plain r²SCAN's, whose self-interaction tends to spread a carrier. The trapped electron's energy is taken from its orbital, as calculated in the same structure without that carrier.", "At a charge of +1, it has 2 O at 2.57 Å and 5 S at 3.00 to 3.06 Å, where Ba had 2 O at 2.79 Å and 5 S at 3.20 to 3.23 Å. At a charge of 0, with one unpaired electron and 89% of the atoms' spin on one U, it has 2 O at 2.49 to 2.58 Å and 5 S at 2.98 to 3.10 Å, where Ba had 2 O at 2.79 Å and 5 S at 3.20 to 3.23 Å.", "At a charge of 0, HSE06 leaves a force of 0.9 eV/Å, net of any in the perfect cell, on an atom, so that state might gain up to some tenths of an eV by relaxing. With self-interaction taken out, the study in r²SCAN traps an electron 0.79 eV from the conduction-band bottom, at a charge of 0. Methods can differ by half an eV or more on such a carrier, even on one structure.", "Where La has a partly filled d or f shell, its levels are less sure, since its structures and spins come from semilocal functionals, and a hybrid too can misplace such a shell. Much of the conduction-band bottom lies on U, whose 5f levels r²SCAN misplaces, so the defect's levels are less sure than usual. At a charge of −1 the extra electrons spread widely from each of the search's usual starting structures that settled in PBEsol, whose conduction band lies too low. A DX centre isn't ruled out.", "HSE06 often makes so wide a gap too narrow, by a few tenths of an eV or, in the widest, by over 2 eV, so levels may lie further from one edge or both than is given, and one just inside the true gap may be missed."], "on_the_method": {"known_error": "Twenty donors' levels were 0.13 eV from measured ones on average, but the eight deeper than 0.1 eV were 0.3 off and the worst 1.2."}}, "run_times": {"this_property": ["Our DFT code, r²SCAN single point (11 atoms, 36 k-points): 7 s on 4 vCPUs (AMD EPYC).", "Our DFT code, HSE06 single point with band energies (11 atoms, 75 k-points, bands at 4 k-points): 3.0 min on 32 vCPUs (AMD EPYC).", "Our DFT code, r²SCAN single point with band energies (11 atoms, 80 k-points, bands at 4 k-points): 20 s on 4 vCPUs (AMD EPYC).", "Our DFT code, r²SCAN DFPT Γ-point phonons, permittivity and Born charges with their ground state (11 atoms, 120 k-points, 288-point k-mesh for the field's response in a reduced basis, 8×8×8 k-mesh for the sum of the electric susceptibility): 7.3 min on 16 vCPUs (AMD EPYC).", "pydefect, finite-size charge corrections, 16 runs: 2 to 3 s each on 4 vCPUs, summing to 33 s.", "Its runs, timed or not, include those on the perfect crystal, and the semilocal search for the defect's structures."]}}